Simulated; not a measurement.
{"formula": "Y2MgSe4", "space_group": "I-42d", "property": "spin–orbit splittings at the band edges", "method": {"name": "r²SCAN with spin–orbit coupling", "program": "dft", "known_error": "In our tests on 11 semiconductors with no atom heavier than tellurium, r²SCAN's split-off energies were typically 5% under the measured ones (in Carrier and Wei, arXiv:cond-mat/0403409), while its gaps are usually too narrow, and its spin splittings have had only one test against measurement (Sakano et al., arXiv:1205.3005)."}, "notes": ["The bands, and so the gap, were made self-consistent with spin–orbit coupling, with no atom moved.", "Coordinates of k are in the reciprocal axes of the conventional cell.", "The remaining notes are on the crystal's structure and ground state.", "The gap in r²SCAN is typically 20 to 30% too narrow, by our tests."], "caution": "The crystal's structure or ground state is in some doubt; see the notes after the results.", "values": {"r²SCAN_gap_without_the_coupling_eV": 2.14, "r²SCAN_gap_with_the_coupling_eV": 2.09, "valence_top_at": "near k = (0.02, 0.02, 0)", "conduction_bottom_at": "near k = (0.02, 0.02, 0)", "valence_spin_splitting_meV": 8, "valence_spin_splitting_coefficient_α_eV_Å": 0.2, "conduction_spin_splitting_meV": 0, "conduction_spin_splitting_coefficient_α_eV_Å": "under 0.05"}, "structure": {"cell": {"a": 9.583, "c": 8.411}, "sites": [["Y", "8d", 0.2702, 0.25, 0.125], ["Mg", "4a", 0, 0, 0], ["Se", "16e", 0.0481, 0.2496, 0.36]], "relaxed_in": "r²SCAN", "starting_structure": "a calculated one from the Materials Project"}, "ground_state": {"method": "r²SCAN", "program": "dft", "energy_above_hull_meV_per_atom": 47, "magnetic_order": "none"}, "notes_on_the_results": {"notes": ["Without the coupling, neither edge is a threefold level that lies clear of the other bands, so no split-off energy is given.", "Spins at the valence edge: the band's two branches lie 7.6 meV apart. The edge lies 0.019 Å⁻¹ from Γ, where time reversal makes them meet, and 1.8 meV higher than the band there. Near Γ they part by 2αk, with a linear coefficient α of 0.20 eV Å across [0 0 1] and next to nothing along it. The spins turn the opposite way to k as k goes round the point, in Dresselhaus's pattern. Their component along any one axis makes up at most 50% of their squared length, with each direction of k weighted by its splitting squared. Rashba's pattern makes up 0% of the spins' squared length, with the same weights.", "Spins at the conduction edge: the band's two branches lie within 1 meV of each other. Near Γ they have no splitting that is linear in k, or one with a coefficient under 0.05 eV Å.", "The remaining notes are on the crystal's structure and ground state.", "The crystal's relaxation moved far from the starting structure.", "Another structure of this formula, one from the Materials Project in space group Fd-3m, lies 45 meV per atom below the crystal."]}, "run_times": {"this_property": ["r²SCAN+SOC single point with band energies (14 atoms, 3×3×3 k-mesh, with a search for the band edges over many further k-points): 73 s on 16 vCPUs (Intel Xeon)."]}}